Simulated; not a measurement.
{"formula": "K2Pd3Se4", "space_group": "Fddd", "property": "phonon spectrum", "method": {"name": "harmonic phonons by finite displacements in r²SCAN+rVV10", "program": "The DFT code for the forces and phonopy 4.13 for the dynamical matrices, with our own scripts for the force constants, their interpolation and the sums", "known_error": "In our tests of r²SCAN on insulators without moments, the highest optical frequency at Γ, without any longitudinal shift, was typically 1.3% from the measured one (91 crystals) and the entropy at 298 K 1.2% (62), with nine in ten within about 6 and 4%, but one soft polar mode was 30% too low. Those tests had phonopy's usual interpolation, and not this one, which hasn't been tested against measurement. It's least sure for the softest sound waves, which it can make too stiff or too soft, and so for the displacements, above all in layers, chains or molecules."}, "notes": ["The force constants are from frozen waves at 5 distinct wavevectors, on a superlattice that is at least 12 Å across.", "The LO–TO splitting is from Born charges and ε∞ found by perturbation theory with r²SCAN.", "The sums over the modes are given whether or not the crystal survives to each temperature, and leave out anharmonicity and thermal expansion.", "An instability between the calculated wavevectors could be missed, as could a weak one to a uniform strain.", "The Debye temperature is that of a Debye spectrum with the same mean frequency, and can lie far from the usual one, which rests on the sound waves.", "Wavevectors q are in the reciprocal axes of the conventional cell. After ≡ comes the shortest equivalent one."], "caution": "The crystal's structure or ground state is in some doubt; see the notes after the results.", "values": {"has_imaginary_modes": false, "highest_frequency_cm-1": 257, "optical_frequencies_at_gamma_cm-1": [22, 28, 40, 74, 75, 75, 76, 77, 79, 84, 86, 87, 88, 91, 94, 95, 96, 96, 98, 113, 114, 114, 114, 119, 120, 125, 128, 144, 144, 146, 147, 169, 169, 171, 172, 183, 185, 196, 196, 198, 200, 218, 218, 221, 227, 234, 234, 236, 236, 255, 257], "frequencies_at_zone_boundary_cm-1": {"q = (0, 0, 1)": [13, 13, 21, 21, 30, 30, 74, 74, 75, 75, 80, 80, 83, 83, 87, 87, 93, 93, 96, 96, 102, 102, 114, 114, 114, 114, 120, 120, 127, 127, 144, 144, 146, 146, 169, 169, 172, 172, 184, 184, 196, 196, 199, 199, 219, 219, 226, 226, 235, 235, 236, 236, 256, 256], "q = (1/2, 1/2, 1/2)": [29, 30, 44, 46, 53, 63, 72, 73, 76, 76, 77, 78, 80, 82, 83, 87, 87, 88, 90, 90, 90, 91, 96, 98, 99, 101, 114, 115, 121, 124, 146, 146, 162, 164, 176, 176, 177, 177, 190, 191, 198, 198, 203, 204, 212, 213, 214, 216, 235, 235, 245, 248, 252, 253], "q = (0, 1, 0)": [31, 31, 47, 47, 56, 56, 74, 74, 77, 77, 78, 78, 79, 79, 85, 85, 87, 87, 90, 90, 92, 92, 93, 93, 99, 99, 119, 119, 120, 120, 147, 147, 163, 163, 173, 173, 179, 179, 192, 192, 194, 194, 207, 207, 208, 208, 217, 217, 235, 235, 246, 246, 253, 253], "q = (1, 0, 0) ≡ (0, 1, 1)": [32, 32, 46, 46, 56, 56, 72, 72, 76, 76, 79, 79, 81, 81, 81, 81, 87, 87, 90, 90, 91, 91, 96, 96, 105, 105, 114, 114, 119, 119, 147, 147, 163, 163, 173, 173, 179, 179, 192, 192, 194, 194, 207, 207, 209, 209, 217, 217, 235, 235, 246, 246, 252, 252]}, "dispersion_cm-1": {"(ζ, 0, 0)": {"ζ = 0": [0, 0, 0, 22, 28, 40, 74, 75, 75, 77, 77, 79, 84, 86, 88, 91, 94, 95, 96, 97, 98, 103, 113, 114, 114, 114, 119, 120, 125, 128, 144, 145, 146, 147, 169, 169, 171, 172, 183, 185, 196, 196, 198, 200, 218, 218, 221, 227, 234, 236, 237, 237, 255, 257], "ζ = 1/2*": [32, 33, 37, 44, 58, 62, 67, 68, 74, 75, 77, 79, 80, 81, 83, 87, 87, 87, 90, 92, 93, 94, 100, 102, 105, 106, 113, 115, 117, 118, 147, 148, 162, 163, 173, 173, 180, 180, 186, 188, 200, 200, 202, 202, 212, 213, 214, 216, 235, 235, 245, 248, 252, 253], "ζ = 1": [32, 32, 46, 46, 56, 56, 72, 72, 76, 76, 79, 79, 81, 81, 81, 81, 87, 87, 90, 90, 91, 91, 96, 96, 105, 105, 114, 114, 119, 119, 147, 147, 163, 163, 173, 173, 179, 179, 192, 192, 194, 194, 207, 207, 209, 209, 217, 217, 235, 235, 246, 246, 252, 252]}, "(0, ζ, 0)": {"ζ = 0": [0, 0, 0, 22, 28, 40, 74, 75, 75, 77, 77, 79, 86, 87, 88, 91, 94, 95, 96, 97, 98, 99, 114, 114, 114, 114, 119, 120, 125, 128, 144, 145, 146, 147, 169, 169, 171, 172, 183, 185, 196, 196, 198, 200, 218, 218, 221, 227, 234, 236, 237, 237, 255, 257], "ζ = 1/2*": [19, 20, 33, 33, 45, 45, 74, 76, 76, 77, 77, 79, 80, 81, 83, 88, 88, 90, 93, 96, 97, 99, 105, 107, 108, 108, 119, 119, 121, 124, 146, 147, 152, 153, 173, 174, 178, 178, 179, 180, 199, 200, 202, 202, 212, 214, 217, 223, 235, 236, 240, 243, 254, 256], "ζ = 1": [31, 31, 47, 47, 56, 56, 74, 74, 77, 77, 78, 78, 79, 79, 85, 85, 87, 87, 90, 90, 92, 92, 93, 93, 99, 99, 119, 119, 120, 120, 147, 147, 163, 163, 173, 173, 179, 179, 192, 192, 194, 194, 207, 207, 208, 208, 217, 217, 235, 235, 246, 246, 253, 253]}, "(0, 0, ζ)": {"ζ = 0": [0, 0, 0, 22, 28, 40, 74, 75, 75, 77, 77, 79, 84, 87, 88, 91, 91, 94, 95, 97, 98, 104, 113, 114, 114, 114, 119, 120, 125, 128, 144, 145, 146, 147, 169, 169, 172, 172, 183, 185, 196, 196, 198, 200, 218, 221, 225, 227, 234, 234, 236, 237, 255, 257], "ζ = 1/2*": [8, 9, 16, 21, 26, 38, 74, 75, 75, 76, 78, 80, 83, 86, 87, 89, 91, 94, 95, 96, 99, 104, 113, 114, 114, 114, 119, 120, 126, 128, 144, 144, 146, 147, 169, 169, 172, 172, 183, 185, 196, 196, 198, 200, 218, 220, 225, 227, 235, 235, 236, 236, 256, 256], "ζ = 1": [13, 13, 21, 21, 30, 30, 74, 74, 75, 75, 80, 80, 83, 83, 87, 87, 93, 93, 96, 96, 102, 102, 114, 114, 114, 114, 120, 120, 127, 127, 144, 144, 146, 146, 169, 169, 172, 172, 184, 184, 196, 196, 199, 199, 219, 219, 226, 226, 235, 235, 236, 236, 256, 256]}}, "density_of_states": {"bin_width_cm-1": 20, "percent_of_modes": [1, 6, 3, 13, 19, 11, 3, 6, 9, 8, 10, 5, 7]}, "mean_frequency_cm-1": 135, "mean_frequency_by_element_cm-1": {"K": 91, "Pd": 143, "Se": 150}, "debye_temperature_of_the_mean_frequency_K": 258, "widest_gap_cm-1": 16, "branch_groups": [{"branches": 30, "range_cm-1": [0, 128], "kinetic_energy_percent": {"K": 40, "Pd": 34, "Se": 27}}, {"branches": 18, "range_cm-1": [144, 227], "kinetic_energy_percent": {"Se": 78, "Pd": 22}}, {"branches": 6, "range_cm-1": [234, 257], "kinetic_energy_percent": {"Pd": 67, "Se": 33}}], "zero_point_energy_meV_per_atom": 25.0, "vibrational_free_energy_meV_per_atom": {"50 K": 24, "100 K": 18, "200 K": -7, "298 K": -43, "600 K": -197, "1000 K": -462}, "vibrational_entropy_J_per_K_mol_atoms": {"50 K": 6.3, "100 K": 16.2, "200 K": 30.6, "298 K": 39.9, "600 K": 57.0, "1000 K": 69.6}, "isochoric_heat_capacity_J_per_K_mol_atoms": {"50 K": 10.2, "100 K": 18.1, "200 K": 22.8, "298 K": 23.9, "600 K": 24.7, "1000 K": 24.8}, "isochoric_specific_heat_at_298_K_J_per_g_K": 0.302, "mean_on_site_force_constant_N_per_m": {"K": 20, "Pd": 166, "Se": 123}, "rms_displacement_along_one_axis_at_298_K_Å": {"K": 0.171, "Pd": 0.123, "Se": 0.131}, "rms_displacement_along_one_axis_at_0_K_Å": {"K": 0.071, "Pd": 0.042, "Se": 0.046}, "rms_displacement_by_axis_at_298_K_Å": {"K": {"a": 0.183, "b": 0.178, "c": 0.152}, "Pd": {"a": 0.121, "b": 0.125, "c": 0.125}, "Se": {"a": 0.134, "b": 0.138, "c": 0.12}}}, "structure": {"origin_choice": 2, "cell": {"a": 6.32, "b": 10.888, "c": 25.973}, "sites": [["K", "16g", 0.125, 0.125, 0.5513], ["Pd", "8a", 0.125, 0.125, 0.125], ["Pd", "16g", 0.125, 0.125, 0.3741], ["Se", "32h", 0.1189, 0.2922, 0.0609]], "relaxed_in": "r²SCAN+rVV10", "starting_structure": "a calculated one from the Materials Project"}, "ground_state": {"method": "r²SCAN+rVV10", "program": "dft", "energy_above_hull_meV_per_atom": 0, "magnetic_order": "none"}, "notes_on_the_results": {"notes": ["For the interpolation, each force constant, apart from the dipoles' part, which is summed by Ewald's method, is shared among its pair's periodic images, with weights that fall as the seventh power of their distance, and the shares are then adjusted to meet Born and Huang's conditions of rotational invariance and zero stress. That leaves the modes at the superlattice's own wavevectors as they were calculated.", "The optical frequencies at Γ are without the shift of the longitudinal modes, which takes none above the highest.", "The zone's boundary is listed only where a wave doubles the cell. The softest mode there has 46% of its kinetic energy on Pd and 45% on Se.", "The dispersion's lines are in the reciprocal axes of the conventional cell, and run from Γ up to the wave that doubles the primitive cell. A point with * is interpolated, which is least sure for the lowest branches, and can make a real mode imaginary, or an imaginary one real. At ζ = 0 the longitudinal modes have their shift for that direction.", "The remaining notes are on the crystal's structure and ground state.", "An estimate puts this formula's other structure higher. It rests on a stored DFT result in the DFT code's r²SCAN, shifted by a fit to the scale of the DFT code's r²SCAN+rVV10. Only the shift depends on a structure that a learned potential relaxed.", "At its size, the gap in r²SCAN+rVV10 is typically 20 to 40% too narrow, by our tests, and can be under half the real one."]}, "run_times": {"this_property": ["r²SCAN+rVV10 single point, 66 runs: from 21 s (18 atoms, 120 k-points) to 3.7 min (36 atoms, 60 k-points) on 16 vCPUs, summing to 94 min.", "r²SCAN DFPT permittivity and Born charges with their ground state (18 atoms, 75 k-points, further k-points of its own for the field's response): 55 s on 16 vCPUs (Intel Xeon).", "phonopy, phonon spectrum and thermal properties from given force constants (18 atoms): 4 s on 4 vCPUs (AMD EPYC).", "phonopy, phonon spectrum and thermal properties from given force constants (18 atoms): 37 s on 1 vCPU (Intel Xeon).", "phonopy, phonon density of states from given force constants (18 atoms): 11 s on 1 vCPU (Intel Xeon).", "phonopy, phonon dispersion from given force constants (18 atoms): 1 s on 1 vCPU (Intel Xeon).", "Together these used 25 vCPU-hours."]}}